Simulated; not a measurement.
{"formula": "Ag2ZnSiTe4", "space_group": "I-42m", "property": "orbital make-up of the electronic states", "method": {"name": "r²SCAN+rVV10, with Löwdin's projections of the states", "program": "our DFT code", "known_error": "In our tests on 61 crystals, our DFT code and VASP agreed within 0.05 eV on a centre and 1 point on a share nine times in ten, but another choice of orbitals often changes a share by 10 to 60% of itself, and typically moves a centre by 0.1 eV, or by 0.3 for an early metal's d and 0.7 for a metal's p."}, "notes": ["Our DFT code projects the states on free atoms' orbitals, made orthogonal by Löwdin's method, and our own script averages over energy, so counts and shares are approximate.", "A shell's centre is the mean energy of the middle 80% of its filled states, over all its element's atoms, and its marks are the means around their 10% and 90% points. Its count includes its share of the bonds, so a formally empty shell has one too.", "In our tests against measurement (in arXiv:1505.05245 and arXiv:2007.11150), r²SCAN put the d states of Zn and Cd 1.6 to 3.2 eV too high.", "Energies are from the valence-band top, and states are counted down to −12 eV, or −17 for Zn 3d, Si 3p, Te 5s and Te 5p. A shell may have gaps between its marks, so its centre is a mean and needn't be a level. Weight in a distant band can pull a mark far out, and the centre too.", "The shares of the highest filled and the lowest empty state are means over any states that are degenerate with them. Those within 0.3 eV can differ, since a flatter band nearby can outweigh that state.", "These states are calculated without spin–orbit coupling, which would split Te 5p, and could mix or swap the make-up of the band edges.", "The remaining notes are on the crystal's structure and ground state.", "The ground state's two gaps alone don't show whether spin–orbit coupling has inverted the bands.", "r²SCAN+rVV10 puts Cu's and Ag's filled d levels too high, so such a compound's gap is typically 0.6 to 1.1 eV too narrow, and can close.", "With spin–orbit coupling a gap in r²SCAN+rVV10 is usually too narrow, unless the bands are inverted, so it needn't be nearer the real one than the gap without."], "caution": "Some of these results are doubtful; see the notes after them.", "structure": {"cell": {"a": 6.047, "c": 12.875}, "sites": [["Ag", "4d", 0, 0.5, 0.25], ["Zn", "2a", 0, 0, 0], ["Si", "2b", 0, 0, 0.5], ["Te", "8i", 0.2402, 0.2402, 0.3837]], "relaxed_in": "r²SCAN+rVV10", "starting_structure": "a guess, made by putting other elements into a structure that a learned potential had relaxed, and scaling its cell"}, "values": {"filled_shells": {"Ag 4d": {"electrons_per_atom": 9.9, "centre_eV": -4.16, "lower_mark_eV": -4.9, "upper_mark_eV": -2.5}, "Zn 3d": {"electrons_per_atom": 10.0, "centre_eV": -7.44, "lower_mark_eV": -7.6, "upper_mark_eV": -7.3}, "Si 3p": {"electrons_per_atom": 2.4, "centre_eV": null, "lower_mark_eV": null, "upper_mark_eV": -2.5}, "Te 5s": {"electrons_per_atom": 1.8, "centre_eV": -11.6, "lower_mark_eV": -12.8, "upper_mark_eV": -7.0}, "Te 5p": {"electrons_per_atom": 4.6, "centre_eV": -3.02, "lower_mark_eV": -5.7, "upper_mark_eV": -0.7}}, "shares_within_0.3_eV_of_the_valence_band_top_percent": {"Te 5p": 81, "Ag 4d": 15, "Si 3p": 1, "the rest": 3}, "shares_within_0.3_eV_of_the_conduction_band_bottom_percent": {"Te 5p": 40, "Te 5s": 9, "Ag 4d": 2, "Si 3p": 2, "the rest": 47}, "shares_of_the_highest_filled_state_percent": {"Te 5p": 82, "Ag 4d": 15, "the rest": 2}, "shares_of_the_lowest_empty_state_percent": {"Te 5p": 23, "Te 5s": 21, "Ag 4d": 2, "the rest": 54}}, "ground_state": {"method": "r²SCAN+rVV10", "program": "our DFT code", "energy_above_hull_meV_per_atom": 33, "magnetic_order": "none"}, "notes_on_the_results": {"notes": ["Part of Si 3p lies far down, among the s bands, which pull its lower mark down to −11.7 eV, and can pull its centre too, which comes out at −5.42 eV, so neither is given as a value.", "The rest of the states lies in shells that aren't named, such as most elements' outer s, or in no orbital, as between the atoms. At the conduction-band bottom it is so large that the named shells are a poor description. Most metals' empty p shells aren't projected on, so their neighbours' counts and shares take in part of that weight."]}, "run_times": {"this_property": ["Our DFT code, r²SCAN+rVV10 single point with density of states (8 atoms, 6×6×6 k-mesh, 10×10×10 k-mesh for the density of states): 21 s on 16 vCPUs (AMD EPYC)."]}}